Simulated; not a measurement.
{"formula": "TiPdAuIn", "space_group": "F-43m", "property": "Mössbauer parameters", "of": {"nucleus": "197Au"}, "method": {"name": "r²SCAN", "program": "dft", "known_error": "In our tests on ten salts, and no alloy, its splittings missed the measured ones by 0.4 mm/s on average, and by as much where they were small."}, "notes": ["The parameters are for atoms at rest. They are calculated with harder PAW data than usual. Velocities are for the γ ray of 77.3 keV.", "The line was fitted to shifts from −1.47 to +2.45 mm/s, so one outside that range may be further off.", "The values leave out spin–orbit coupling."], "structure": {"cell": {"a": 6.501}, "sites": [["Ti", "4a", 0, 0, 0], ["Pd", "4c", 0.25, 0.25, 0.25], ["Au", "4d", 0.75, 0.75, 0.75], ["In", "4b", 0.5, 0.5, 0.5]], "relaxed_in": "r²SCAN", "starting_structure": "a calculated one from the Alexandria database"}, "values": {"sites": {"Au": {"isomer_shift_mm_per_s": null, "quadrupole_splitting_mm_per_s": 0}}}, "ground_state": {"method": "r²SCAN", "program": "dft", "energy_above_hull_meV_per_atom": 63, "magnetic_order": "none"}, "notes_on_the_results": {"notes": ["At Au the isomer shift comes out as +3.74 mm/s.", "By Löwdin's projections, Au's d orbitals hold 9.60 electrons. These counts move charge from anions to cations, so they compare only between sites with like neighbours, and to about 0.03 electron.", "The isomer shift is against a source in Pt, from the density at the nucleus by a straight line that is fitted to the measured shifts of 12 sites. It misses those by nearly a fifth of their range, so the shift isn't given as a value."]}, "run_times": {"this_property": ["r²SCAN single point with electric field gradients, 2 runs (4 atoms, 800 eV cutoff): 36 s (18×18×18 k-mesh) and 80 s (24×24×24 k-mesh) on 4 vCPUs (AMD EPYC).", "r²SCAN single point (4 atoms, 15×15×15 k-mesh): 14 s on 4 vCPUs (AMD EPYC).", "Together these used 8.7 vCPU-minutes."]}}